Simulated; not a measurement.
{"formula": "C14H15IO4S", "space_group": "P-1", "property": "band gap", "method": {"name": "HSE06, without phonons or spin–orbit coupling, but for the values that name the coupling", "program": "dft", "known_error": "In our tests on crystals of molecules or rare-gas atoms, HSE06's gap was 2 to 4.6 eV narrower than our G₀W₀'s and 3.8 narrower than one measured band gap, though 0.3 above one edge of absorption."}, "notes": ["The change that spin–orbit coupling makes to the gap is from HSE06 made self-consistent with it.", "Coordinates of k are in the reciprocal axes of the conventional cell."], "values": {"band_gap_eV": 4.36, "gap_type": "indirect", "valence_top_at": "zone-boundary point k = (0.5, 0, 0.5)", "conduction_bottom_at": "zone-boundary point k = (0, 0.5, 0)", "least_direct_gap_eV": 4.48, "least_direct_gap_at": "zone-boundary point k = (0.5, 0, 0)", "band_gap_with_spin_orbit_eV": 4.34, "least_direct_gap_with_spin_orbit_eV": 4.44}, "structure": {"cell": {"a": 8.66, "b": 9.637, "c": 9.864, "alpha": 73.52, "beta": 81.69, "gamma": 64.44}, "sites": [["C", "2i", 0.0175, 0.2129, 0.0932], ["C", "2i", 0.0181, 0.243, 0.52], ["C", "2i", 0.0317, 0.8777, 0.7874], ["C", "2i", 0.0487, 0.7462, 0.0408], ["C", "2i", 0.1543, 0.9282, 0.8057], ["C", "2i", 0.1691, 0.7987, 0.0593], ["C", "2i", 0.2179, 0.8888, 0.9405], ["C", "2i", 0.2399, 0.0212, 0.7158], ["C", "2i", 0.3437, 0.0332, 0.7992], ["C", "2i", 0.3518, 0.2988, 0.7494], ["C", "2i", 0.3687, 0.4422, 0.3834], ["C", "2i", 0.3746, 0.5334, 0.757], ["C", "2i", 0.4532, 0.1209, 0.7704], ["C", "2i", 0.4801, 0.4176, 0.2507], ["H", "2i", 0.0038, 0.6892, 0.59], ["H", "2i", 0.0077, 0.3202, 0.5862], ["H", "2i", 0.0246, 0.0892, 0.3143], ["H", "2i", 0.0044, 0.6762, 0.1304], ["H", "2i", 0.069, 0.8159, 0.445], ["H", "2i", 0.2209, 0.7713, 0.1619], ["H", "2i", 0.2588, 0.4142, 0.386], ["H", "2i", 0.2878, 0.5576, 0.8477], ["H", "2i", 0.3003, 0.5911, 0.6607], ["H", "2i", 0.3212, 0.5646, 0.3916], ["H", "2i", 0.444, 0.3647, 0.4767], ["H", "2i", 0.4048, 0.4844, 0.155], ["H", "2i", 0.4642, 0.7079, 0.7498], ["H", "2i", 0.4583, 0.9234, 0.1438], ["H", "2i", 0.4679, 0.8972, 0.3264], ["O", "2i", 0.205, 0.3733, 0.7119], ["O", "2i", 0.24, 0.9652, 0.471], ["O", "2i", 0.3314, 0.9541, 0.9367], ["O", "2i", 0.4513, 0.3627, 0.773], ["S", "2i", 0.2355, 0.0941, 0.5309], ["I", "2i", 0.1993, 0.2954, 0.1151]], "relaxed_in": "r²SCAN+rVV10", "starting_structure": "a measured one from the Crystallography Open Database"}, "ground_state": {"method": "r²SCAN+rVV10", "program": "dft", "energy_above_hull_meV_per_atom": 218, "band_gap_eV": 3.59, "band_gap_with_spin_orbit_eV": 3.57, "magnetic_order": "none"}, "notes_on_the_results": {"notes": ["The remaining notes are on the crystal's structure and ground state.", "Its volume ends 7% smaller than in the measured structure from which it began. The calculation leaves out thermal and zero-point expansion."]}, "run_times": {"this_property": ["HSE06 single point with band energies, 2 runs (70 atoms, 8 k-points): 36 s (bands at 1 k-point) and 47 s (bands at 5 k-points) on 32 vCPUs (Intel Xeon).", "HSE06+SOC single point with band energies (70 atoms, 8 k-points, bands at 1 k-point): 5.0 min on 32 vCPUs (Intel Xeon).", "Together these used 3.4 vCPU-hours."]}}